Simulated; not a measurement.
{"formula": "Ba2YRuO6", "space_group": "Fm-3m", "property": "band gap", "method": {"name": "HSE06, without phonons or spin–orbit coupling", "program": "dft", "known_error": "In our one test on a magnet of a 4d or 5d metal HSE06's gap was about 2 eV wider than the measured one, and in 44 magnetic insulators of 3d metals it missed by 0.7 eV on average."}, "notes": ["Whether the gap is direct is judged in the zone of the magnetic cell, which is twice as large as the crystal's primitive cell and folds its bands.", "The remaining notes are on the crystal's structure and ground state.", "r²SCAN can choose the wrong magnetic order, or give one to a crystal that really has none."], "caution": "The crystal's structure or ground state is in some doubt; see the notes after the results.", "structure": {"cell": {"a": 8.349}, "sites": [["Ba", "8c", 0.25, 0.25, 0.25], ["Y", "4a", 0, 0, 0], ["Ru", "4b", 0.5, 0.5, 0.5], ["O", "24e", 0.2658, 0, 0]], "relaxed_in": "r²SCAN", "starting_structure": "a guess, made by putting other elements into a known structure and scaling its cell"}, "values": {"band_gap_eV": 2.21, "gap_type": "indirect", "least_direct_gap_eV": 2.38}, "ground_state": {"method": "r²SCAN", "program": "dft", "energy_above_hull_meV_per_atom": 0, "band_gap_eV": 0.94, "magnetic_order": "antiferromagnetic"}, "notes_on_the_results": {"notes": ["The remaining notes are on the crystal's structure and ground state.", "The crystal's relaxation began in space group P2_1/c with 20 atoms in the primitive cell, and ended within 0.03 Å of the higher symmetry of space group Fm-3m.", "The ground state leaves out spin–orbit coupling, which is strong on Ru, and can change or remove the moments, and with them the order and any gap."]}, "run_times": {"this_property": ["HSE06 single point (20 atoms, 32 k-points, spin-polarised): 28 s on 16 vCPUs (AMD EPYC)."]}}